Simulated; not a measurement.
{"formula": "AgSnO(AsO4)", "space_group": "C2/c", "property": "point defect", "of": {"defect": "Sb on Sn's site"}, "method": {"name": "HSE06 supercell at one k-point, with the atoms held where r²SCAN left them after a search in PBEsol, and corrected for its size", "program": "VASP 6.6.1, with our DFT code for the band gap and the permittivities, and pydefect 0.10.1 for the correction"}, "notes": ["Charges from +1 to −1 were calculated, in a supercell of 80 atoms whose images lie 10.4 Å apart. There, at one mean-value k-point, away from Γ, VASP relaxed eleven defect structures with PBEsol, and then, with r²SCAN, the best at each charge that the defect held. A relaxation stops, often at its first step in the second functional, once it is predicted to gain under 4 meV more in the first or 8 meV in the second, and that gain is counted. One that runs out of steps may have up to 50 meV left. The size correction (after Kumagai and Oba) uses a static permittivity of 9.2 to 11.6 by axis.", "Only the nearest neighbours are listed, so longer bonds may be left out.", "The remaining notes are on the crystal's structure and ground state.", "r²SCAN puts Cu's and Ag's filled d levels too high, so such a compound's gap is typically 0.8 to 1.5 eV too narrow, and can close."], "caution": "Some of these results are doubtful; see the notes after them.", "values": {"host_band_gap_eV": 2.3, "stable_charges": [1, 0], "further_charges_may_be_stable": true, "transition_levels": [{"charges": "+1/0", "above_valence_band_eV": null, "below_conduction_band_eV": null}]}, "structure": {"cell": {"a": 6.998, "b": 9.05, "c": 7.32, "beta": 114.95}, "sites": [["Ag", "4e", 0, 0.3321, 0.25], ["Sn", "4a", 0, 0, 0], ["As", "4e", 0, 0.6819, 0.25], ["O", "4e", 0, 0.0788, 0.25], ["O", "8f", 0.1032, 0.2114, 0.6235], ["O", "8f", 0.1838, 0.4315, 0.9159]], "relaxed_in": "r²SCAN", "starting_structure": "a calculated one from the Alexandria database"}, "ground_state": {"method": "r²SCAN", "program": "our DFT code", "energy_above_hull_meV_per_atom": 2, "magnetic_order": "none"}, "notes_on_the_results": {"notes": ["VASP then ran HSE06 on three of the defect's structures and on the perfect cell, with the atoms held. Those are the states that were stable in r²SCAN or might become so, and the hybrid hasn't tested any other charge. The valence-band top is the perfect cell's highest level, moved by r²SCAN's step from its k-point to the true top, and the gap of 2.3 eV is HSE06's by our DFT code. These values leave out spin–orbit coupling, which narrows the ground state's gap by 0.05 eV.", "As the Fermi level rises through the gap, the defect's charge goes from +1 to 0. (+1/0) isn't settled: at a charge of 0, not every starting structure settled in the search for a distortion that traps its electron. It isn't known whether the defect can turn negative.", "Counting from the valence-band top, the study from r²SCAN's energies, in the same gap, has (+1/0) not settled.", "At a charge of +1, it has 6 O at 1.91 to 2.05 Å, where Sn had 6 O at 1.96 to 2.12 Å.", "At a charge of −1 the extra electrons spread widely from each of the search's usual starting structures that settled in PBEsol, whose conduction band lies too low. So four distorted starting structures were relaxed again at a k-point where that band lies 1.02 eV higher. The lowest structure that kept those electrons localised was relaxed in r²SCAN at the usual k-point, and kept them there too.", "These further numbers aren't settled. By HSE06's own states, at +1, 0 and −1, (+1/0) lies 0.16 eV inside the conduction band. The energy of so spread an electron depends on the cell. At its one k-point, the perfect crystal's lowest empty level lies 0.59 eV above the conduction-band bottom, and the electron gains up to 0.12 eV by exchange with itself."], "on_the_method": {"known_error": "Twenty donors' levels were 0.13 eV from measured ones on average, but the eight deeper than 0.1 eV were 0.3 off and the worst 1.2."}}, "run_times": {"this_property": ["Our DFT code, r²SCAN single point (16 atoms, 45 k-points): 6 s on 4 vCPUs (AMD EPYC).", "Our DFT code, HSE06 single point with band energies (16 atoms, 84 k-points, bands at 2 k-points): 1.9 min on 16 vCPUs (AMD EPYC).", "Our DFT code, r²SCAN single point with band energies (16 atoms, 100 k-points, bands at 4 k-points): 13 s on 4 vCPUs (AMD EPYC).", "Our DFT code, r²SCAN DFPT Γ-point phonons, permittivity and Born charges with their ground state (16 atoms, 120 k-points, further k-points of its own for the field's response): 1.8 min on 16 vCPUs (AMD EPYC).", "pydefect, finite-size charge corrections, 13 runs: 2 to 3 s each on 4 vCPUs (AMD EPYC), summing to 27 s.", "Its runs, timed or not, include those on the perfect crystal, and the semilocal search for the defect's structures."]}}